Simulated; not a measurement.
{"formula": "Sc2HfRh3Si3", "space_group": "Amm2", "property": "Bader charges", "method": {"name": "r²SCAN, with Bader's analysis of the density", "program": "our DFT code", "known_error": "In our tests on over 100 crystals, our DFT code's and VASP's mean charges of an element differed by 0.01 e in the median, and by about 0.3 e at most, in perchlorates, where our DFT code's match a calculation with all the electrons."}, "notes": ["Sites are numbered by element in the order of the structure's list, and are given only where an element's atoms differ by 0.05 e or more.", "A Bader charge is not an oxidation state: in a salt it's usually smaller, and in an alloy it also counts how the atoms share the space.", "Our own script averages the atoms' charges, and gives any maximum of the density on a bond between two like atoms of a non-metal or metalloid to those atoms.", "Electrons between the atoms, as in an electride, count as an atom's unless the density has a maximum there.", "The values leave out spin–orbit coupling."], "values": {"mean_charges_e": {"Sc": 1.59, "Hf": 1.68, "Rh": -1.07, "Si": -0.56}, "charges_of_unlike_sites_e": {"Si1": 0.08, "Si2": -0.87}, "mean_basin_volumes_Å3": {"Sc": 10.3, "Hf": 13.4, "Rh": 19.2, "Si": 16.4}}, "structure": {"cell": {"a": 3.823, "b": 11.282, "c": 6.534}, "sites": [["Sc", "4d", 0, 0.2113, 0], ["Hf", "2a", 0, 0, 0.364], ["Rh", "2b", 0.5, 0, 0.0345], ["Rh", "4e", 0.5, 0.1218, 0.6641], ["Si", "2a", 0, 0, 0.7881], ["Si", "4e", 0.5, 0.1674, 0.2885]], "relaxed_in": "r²SCAN", "starting_structure": "a calculated one from the Open Quantum Materials Database"}, "ground_state": {"method": "r²SCAN", "program": "our DFT code", "energy_above_hull_meV_per_atom": 29, "magnetic_order": "none"}, "run_times": {"this_property": ["Our DFT code, r²SCAN single point with Bader charges (9 atoms, 648 k-points): 51 s on 4 vCPUs (AMD EPYC)."]}}